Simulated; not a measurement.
{"material": "amorphous SnO₂", "defect": "Ti in place of Sn", "method": "These results are calculated by density functional theory, in the hybrid HSE06 unless a key names another functional. The film is modelled by 6 periodic cells, with no surface, which were chosen from 8 for a low energy and a wide gap. First the learned potential PET-MAD-S 1.6 quenched them from the melt at about 60 K/ps, with springs to keep hot anions from pairing. r²SCAN then aged each by keeping whichever of over 100 local disturbances lowered it, and r²SCAN+rVV10 relaxed it to zero stress. Plain r²SCAN then relaxed its atoms once more. Each site is a random Sn atom of a cell. The film only relaxes about the defect, and isn't melted or annealed with it, so an impurity that was there during growth may be bonded otherwise. Our plane-wave PAW DFT code relaxed each charge at fixed volume and spin, first in r²SCAN (500 eV) from distorted starts and from the neighbouring charges' structures, and then in HSE06 (450 eV) from the best of those, at the k-point (¼, ¼, ¼), with Γ too for the band edges. Spin–orbit coupling and zero-point motion are left out. Charged cells have Kumagai and Oba's correction, and vertical levels that of Gake et al., both in our own code, with the film's dielectric constants from perturbation theory in r²SCAN, at Γ in one to three of its cells.", "known_error": "In our tests, mostly on vacancies, H and main-group guests in oxides and nitrides, a site's thermodynamic level in HSE06 moved by 0.05 eV in VASP at the same structures (root mean square), by 0.2 in a cell four times as large, and by 0.2 with 60% more starts, which moved a mean of six sites by 0.1. Most hardly moved, and a few by 1 eV or more. Those starts moved HSE06's vertical levels by 0.4 eV, and formation energies in both HSE06 and r²SCAN by 0.2, apart from two sites in Si₃N₄. Where we compared them, HSE06's gaps of such cells lay from about 1.5 eV under measured ones (SiO₂ and AlN) to about 1 over (Nb₂O₅), so whether a level near an edge is in a real film's gap isn't settled.", "check_against_measurements": "In HSE06, eleven vertical levels in amorphous oxides were 0.9 eV from measured absorption, photoemission and detrapping energies (root mean square), which misses our bar of 0.6, though an absorption also has the attraction that these leave out. The error in a change was 1.2 eV, against 2.1 for predicting none. HSE06's thermodynamic levels in two silicate glasses failed against redox potentials in melts: under 80% of pairs were in order, and changes were worse than predicting none. A melt compensates each charge and these cells don't, and the errors follow the defect's charge, by about 1 eV for each unit.", "definitions": "A level is the Fermi level at which two relaxed charges are equal in energy, whatever barrier lies between them. A vertical level keeps the atoms of its first charge, and has no attraction between electron and hole. Each method's edges are its own highest filled and lowest empty levels of the same cell with nothing added. They can be tail states, and they and the film's own traps can lie on the miscoordinated atoms that a fast quench leaves. U is the level at which a charge gains an electron less that at which it loses one. It is given only at sites where every carrier is on or beside the defect, and the spin on the Ti changes in both steps with no bond between anions made or broken, so its mean needn't be the difference of the mean levels. A carrier counts as spread if under about half of it lies in a sphere of 15 atoms' volume. So small a cell can't hold a shallow, hydrogen-like state. A state with no unpaired electron is spin-restricted. Each method has its own state of each charge, which is the lowest that it found, except that one with a spread carrier has to be 0.7 eV lower to count, and one with a carrier trapped elsewhere 0.5 eV. Charges that weren't tried can be lower, as the film itself can trap further carriers. A bond is any contact within 0.45 Å of the covalent radii's sum that no third atom bridges at over 80°. Formation energies have the Fermi level at the method's own valence edge, and exchange atoms with ω-Ti and grey Sn. They leave out what the glass itself gained, where undoing the defect shows a gain. If the Ti held all the change, its formal valence would be the charge plus 4. An atom's spin or share is that in its Voronoi cell.", "charges_tried": ["+1", "0", "−1", "−2"], "site": "2 of 6", "place_angstrom": [-0.05, 9.17, 6.4], "bonds_of_the_Sn_that_was_there_in_r2scan": "O at 2.06, O at 2.06, O at 2.09, O at 2.10, O at 2.13, O at 2.30, O at 2.46 Å", "the_host_cells_atoms_by_number_of_bonds_in_r2scan": {"O": {"2": 4, "3": 56, "4": 10}, "Sn": {"5": 3, "6": 23, "7": 9}}, "structure_before_relaxing_made_from_the_r2scan_host": {"lattice_angstrom": [[10.684, 0.079, 0.091], [0.08, 10.885, -0.534], [0.09, -0.547, 10.943]], "positions_angstrom": {"O1": [8.54, 5.95, 9.54], "O2": [9.64, 9.65, 10.54], "O3": [2.0, 9.59, 6.61], "O4": [3.53, 5.63, 8.74], "O5": [5.87, 1.41, 10.62], "O6": [6.85, 0.11, 1.26], "O7": [3.87, 0.98, 1.04], "O8": [8.91, 6.04, 1.43], "O9": [4.25, 3.49, 10.02], "O10": [4.95, 7.93, 4.09], "O11": [1.84, 1.67, 6.07], "O12": [7.99, 8.51, 0.15], "O13": [8.83, 10.23, 6.67], "O14": [2.06, 0.23, 3.37], "O15": [10.3, 2.63, 3.07], "O16": [9.16, 7.64, 7.23], "O17": [1.13, 5.46, -0.35], "O18": [10.37, 3.08, 8.44], "O19": [6.33, 6.54, 7.89], "O20": [7.32, 1.77, 6.34], "O21": [7.61, 7.57, 5.33], "O22": [5.47, 6.43, 10.62], "O23": [8.42, 0.75, 9.79], "O24": [5.09, 8.65, 7.17], "O25": [8.56, 5.65, 3.9], "O26": [0.25, 7.4, 5.25], "O27": [2.28, 2.73, 3.47], "O28": [2.45, 8.67, 4.12], "O29": [8.01, 2.98, 4.08], "O30": [2.71, 10.86, 9.08], "O31": [10.23, 0.19, 2.75], "O32": [5.16, 9.18, 9.87], "O33": [7.83, -0.03, 3.62], "O34": [2.99, 7.88, 9.74], "O35": [8.17, 4.74, 6.55], "O36": [3.17, 7.04, 6.53], "O37": [9.96, 8.47, 2.33], "O38": [4.56, 3.54, 1.83], "O39": [2.04, 3.08, 0.85], "O40": [3.33, 5.92, 1.43], "O41": [6.21, 5.95, 1.94], "O42": [7.56, 8.81, 8.74], "O43": [4.84, 2.38, 5.44], "O44": [2.49, 4.12, 6.51], "O45": [5.7, 3.92, 7.39], "O46": [1.6, 10.46, 0.39], "O47": [0.34, 8.66, 8.39], "O48": [0.48, 5.07, 2.32], "O49": [5.03, 0.73, 3.43], "O50": [10.56, 10.27, 4.71], "O51": [9.55, 3.29, 11.33], "O52": [2.69, 5.81, 3.93], "O53": [1.7, 7.96, 1.78], "O54": [6.39, -0.06, 8.2], "O55": [0.21, 0.35, 8.24], "O56": [5.79, 5.1, 4.61], "O57": [9.85, 1.99, 6.09], "O58": [2.15, 2.53, 8.98], "O59": [0.2, 1.68, 0.08], "O60": [10.86, 7.25, 10.48], "O61": [7.4, 2.97, 1.64], "O62": [6.3, 10.06, 5.16], "O63": [7.15, 8.34, 2.58], "O64": [0.75, 5.83, 7.62], "O65": [4.14, 1.62, 8.04], "O66": [10.81, 4.8, 5.43], "O67": [3.81, -0.05, 5.98], "O68": [7.86, 2.95, 8.66], "O69": [4.33, 9.07, 1.82], "O70": [6.73, 4.84, -0.43], "Sn71": [3.39, 7.47, 2.79], "Sn72": [6.72, -0.47, 10.16], "Sn73": [9.26, 6.26, 5.73], "Sn74": [3.28, 1.38, 4.55], "Sn75": [2.43, 4.4, 2.45], "Sn76": [11.27, 3.11, 10.31], "Sn77": [6.7, 6.65, 3.78], "Sn78": [5.98, 9.79, 3.19], "Sn79": [3.5, 9.87, 0.16], "Sn80": [9.11, 4.2, 2.53], "Sn81": [7.84, 2.51, 10.61], "Sn82": [1.68, 6.39, 9.24], "Sn83": [3.55, 2.18, -0.57], "Sn84": [7.34, 6.72, 0.41], "Sn85": [6.68, 3.61, 5.5], "Sn86": [8.7, 9.86, 1.45], "Sn87": [0.61, 3.25, 6.6], "Sn88": [1.08, 1.45, 1.98], "Sn89": [4.81, 7.34, 8.83], "Sn90": [10.78, 6.82, 1.3], "Sn91": [2.24, 0.61, 7.71], "Sn92": [4.94, 5.12, 0.56], "Sn93": [7.27, 4.88, 8.37], "Sn94": [0.85, 9.46, 3.05], "Sn95": [3.68, 8.76, 5.74], "Sn96": [0.62, 10.27, 9.58], "Sn97": [3.81, 3.76, 8.0], "Sn98": [8.89, 1.33, 7.81], "Sn99": [5.7, 1.81, 1.82], "Sn100": [1.74, 5.98, 5.78], "Sn101": [5.56, 0.88, 6.69], "Sn102": [9.27, 7.87, 9.33], "Sn103": [7.16, 8.94, 6.75], "Sn104": [9.19, 1.29, 4.32], "Ti105": [-0.05, 9.17, 6.4]}}, "gap_in_hse06_ev": 2.18, "gap_in_r2scan_ev": 1.09, "levels": [{"charges": "+1/0", "above_valence_edge_in_hse06_ev": 0.9, "below_conduction_edge_in_hse06_ev": 1.28, "above_valence_edge_in_r2scan_ev": 0.22, "notes_on_hse06": ["Here the spin changes on the atoms beside the Ti, and hardly on the Ti itself."]}, {"charges": "0/−1", "above_valence_edge_in_hse06_ev": null, "below_conduction_edge_in_hse06_ev": null, "notes_on_hse06": ["Here there is no value, as a carrier is spread over the cell at charge −1."]}, {"charges": "−1/−2", "above_valence_edge_in_hse06_ev": null, "below_conduction_edge_in_hse06_ev": null, "notes_on_hse06": ["Here there is no value, as a carrier is spread over the cell at charge −1 and −2."]}], "vertical_levels": [{"from_charge": "+1", "to_charge": "0", "above_valence_edge_in_hse06_ev": 2.46, "below_conduction_edge_in_hse06_ev": -0.28, "notes_on_hse06": ["Here it lies within the conduction band."]}], "states_in_hse06": [{"charge": "+1", "unpaired_electrons": 1, "carriers": "on or beside the defect", "lowest_of_the_charges_tried_at_fermi_levels": "below 0.90 eV", "formation_energy_in_r2scan_ev": -4.52, "correction_included_in_hse06_ev": 0.07, "bonds_of_the_added_Ti": "O at 1.83, O at 1.93, O at 2.03, O at 2.10, O at 2.15, O at 2.15, O at 2.15 Å", "atoms_with_most_spin": [{"atom": "O13", "spin": 0.69, "from_the_added_atom_angstrom": 2.2, "bonds": "Sn at 2.11, Ti at 2.15, Sn at 2.44 Å"}, {"atom": "O50", "spin": 0.28, "from_the_added_atom_angstrom": 1.8, "bonds": "Ti at 1.83, Sn at 2.02 Å"}], "other_minima": [{"uncorrected_energy_over_this_in_hse06_ev": 0.12, "unpaired_electrons": 1, "carriers": "some trapped elsewhere in the film"}, {"uncorrected_energy_over_this_in_hse06_ev": 0.26, "unpaired_electrons": 1, "carriers": "some trapped elsewhere in the film"}], "unpaired_electrons_tried_in_either_method": [1], "starts": {"HSE06": 4, "r²SCAN": 17}, "largest_force_ev_per_angstrom": 0.025, "relaxed_positions_of_atoms_that_moved_over_0.15_angstrom": {"O1": [8.54, 6.08, 9.43], "O2": [9.62, 9.73, 10.87], "O3": [2.01, 9.47, 6.84], "O4": [3.54, 5.82, 8.71], "O5": [6.06, 1.52, 10.7], "O6": [6.94, 0.24, 1.37], "O7": [4.02, 1.06, 1.01], "O8": [9.01, 6.16, 1.33], "O9": [4.44, 3.49, 9.88], "O13": [9.02, 10.0, 6.62], "O14": [1.85, 0.09, 3.69], "O15": [9.92, 2.67, 3.28], "O17": [1.25, 5.7, -0.41], "O18": [10.73, 3.87, 8.44], "O19": [6.4, 6.67, 7.85], "O20": [7.24, 1.7, 6.16], "O21": [7.63, 7.35, 5.2], "O23": [8.6, 0.74, 9.9], "O24": [5.06, 8.74, 7.29], "O25": [8.48, 5.38, 3.76], "O26": [0.17, 7.2, 5.08], "O27": [2.21, 2.57, 3.3], "O28": [2.37, 8.49, 4.23], "O29": [7.02, 2.6, 3.81], "O30": [2.44, 10.97, 9.33], "O31": [10.03, 0.15, 3.26], "O32": [5.22, 9.3, 9.96], "O33": [7.63, -0.14, 3.79], "O34": [3.04, 8.02, 9.83], "O35": [8.0, 4.67, 6.37], "O36": [3.44, 6.8, 6.2], "O39": [2.27, 3.33, 0.51], "O41": [6.34, 5.89, 1.79], "O42": [7.63, 8.98, 8.67], "O43": [4.64, 2.27, 5.68], "O46": [1.52, 10.55, 0.6], "O47": [0.0, 9.11, 8.48], "O48": [0.53, 4.99, 2.12], "O50": [10.66, 9.82, 5.26], "O51": [9.67, 3.49, 11.05], "O52": [2.62, 5.68, 3.78], "O54": [6.77, 0.3, 8.27], "O55": [0.18, 0.89, 8.53], "O56": [5.63, 5.11, 4.52], "O57": [9.74, 1.88, 6.13], "O58": [2.34, 2.6, 8.83], "O59": [0.17, 1.91, 0.56], "O60": [10.86, 7.39, 10.44], "O61": [7.61, 3.18, 1.51], "O62": [6.39, 9.83, 5.36], "O64": [1.01, 6.87, 7.42], "O65": [4.14, 1.02, 8.25], "O66": [10.81, 4.73, 5.57], "O67": [3.9, -0.27, 5.81], "O68": [8.11, 2.95, 8.53], "O70": [6.81, 4.88, -0.62], "Sn72": [6.77, -0.37, 10.26], "Sn73": [9.23, 6.07, 5.54], "Sn75": [2.52, 4.3, 2.29], "Sn76": [11.48, 3.3, 10.23], "Sn77": [6.67, 6.54, 3.65], "Sn78": [5.84, 9.72, 3.33], "Sn79": [3.44, 10.05, 0.24], "Sn80": [9.25, 4.28, 2.21], "Sn81": [7.95, 2.56, 10.48], "Sn82": [1.73, 6.63, 9.22], "Sn85": [6.31, 3.57, 5.46], "Sn86": [8.57, 9.79, 1.66], "Sn87": [0.59, 3.09, 6.64], "Sn88": [0.79, 1.28, 2.36], "Sn89": [4.88, 7.48, 8.95], "Sn91": [2.14, 0.52, 7.89], "Sn94": [0.72, 9.3, 3.34], "Sn96": [0.39, 10.61, 9.83], "Sn97": [3.74, 3.96, 8.01], "Sn98": [8.7, 1.11, 7.8], "Sn99": [5.92, 1.94, 2.03], "Sn101": [5.53, 0.65, 6.78], "Sn102": [9.24, 8.04, 9.43], "Sn103": [7.14, 8.46, 6.78], "Sn104": [8.64, 1.48, 4.42], "Ti105": [0.05, 8.62, 6.61]}}, {"charge": "0", "unpaired_electrons": 0, "lowest_of_the_charges_tried_at_fermi_levels": "above 0.90 eV", "formation_energy_in_r2scan_ev": -4.3, "bonds_of_the_added_Ti": "O at 1.81, O at 1.97, O at 2.02, O at 2.03, O at 2.08, O at 2.13 Å", "unpaired_electrons_tried_in_either_method": [0], "starts": {"HSE06": 2, "r²SCAN": 9}, "largest_force_ev_per_angstrom": 0.023, "relaxed_positions_of_atoms_that_moved_over_0.15_angstrom": {"O2": [9.64, 9.71, 10.71], "O3": [1.92, 9.48, 6.7], "O13": [8.89, 10.08, 6.59], "O18": [10.5, 3.56, 8.48], "O29": [7.84, 3.07, 4.04], "O31": [10.24, 0.26, 2.97], "O36": [3.33, 6.95, 6.4], "O47": [0.09, 8.94, 8.37], "O50": [10.72, 10.03, 4.94], "O55": [0.16, 0.65, 8.31], "O59": [0.15, 1.8, 0.17], "O64": [0.86, 6.21, 7.63], "O68": [7.99, 2.88, 8.59], "Sn96": [0.47, 10.43, 9.62], "Sn98": [8.74, 1.13, 7.73], "Sn104": [9.03, 1.48, 4.25], "Ti105": [-0.06, 8.95, 6.36]}}, {"charge": "−1", "unpaired_electrons": 1, "carriers": "some spread over the cell", "bonds_of_the_added_Ti": "O at 1.81, O at 1.96, O at 2.01, O at 2.03, O at 2.06, O at 2.12 Å", "atoms_with_most_spin": [{"atom": "Sn99", "spin": 0.04, "from_the_added_atom_angstrom": 8.0, "bonds": "O at 2.05, O at 2.08, O at 2.08, O at 2.11, O at 2.15, O at 2.15 Å"}], "unpaired_electrons_tried_in_either_method": [1], "starts": {"HSE06": 3, "r²SCAN": 10}, "largest_force_ev_per_angstrom": 0.014, "relaxed_positions_of_atoms_that_moved_over_0.15_angstrom": {"O2": [9.64, 9.7, 10.7], "O3": [1.92, 9.46, 6.69], "O13": [8.9, 10.08, 6.61], "O18": [10.5, 3.56, 8.48], "O29": [7.84, 3.07, 4.05], "O31": [10.23, 0.24, 2.96], "O36": [3.33, 6.94, 6.41], "O47": [0.11, 8.92, 8.37], "O50": [10.71, 10.02, 4.94], "O55": [0.16, 0.63, 8.31], "O64": [0.86, 6.19, 7.62], "O68": [7.99, 2.88, 8.6], "Sn96": [0.49, 10.42, 9.61], "Sn98": [8.75, 1.13, 7.74], "Sn104": [9.02, 1.48, 4.27], "Ti105": [-0.06, 8.95, 6.36]}}, {"charge": "−2", "unpaired_electrons": 0, "carriers": "some spread over the cell", "bonds_of_the_added_Ti": "O at 1.79, O at 1.97, O at 2.03, O at 2.09, O at 2.10, O at 2.11, O at 2.52 Å", "other_minima": [{"uncorrected_energy_over_this_in_hse06_ev": 0.58, "unpaired_electrons": 2}, {"uncorrected_energy_over_this_in_hse06_ev": 0.76, "unpaired_electrons": 2}], "unpaired_electrons_tried_in_either_method": [0, 2], "starts": {"HSE06": 4, "r²SCAN": 16}, "largest_force_ev_per_angstrom": 0.011, "relaxed_positions_of_atoms_that_moved_over_0.15_angstrom": {"O2": [9.64, 9.75, 10.79], "O3": [1.97, 9.41, 6.83], "O5": [6.03, 1.48, 10.69], "O8": [9.0, 6.19, 1.33], "O13": [8.89, 9.99, 6.59], "O14": [1.95, 0.12, 3.51], "O15": [9.95, 2.7, 3.17], "O17": [1.23, 5.65, -0.37], "O18": [10.63, 3.85, 8.47], "O20": [7.22, 1.69, 6.22], "O25": [8.49, 5.46, 3.79], "O26": [0.17, 7.27, 5.1], "O27": [2.16, 2.62, 3.31], "O29": [7.08, 2.6, 3.84], "O30": [2.54, 10.93, 9.18], "O31": [10.1, 0.19, 3.13], "O33": [7.71, -0.16, 3.77], "O35": [8.02, 4.68, 6.38], "O36": [3.43, 6.83, 6.23], "O39": [2.19, 3.29, 0.61], "O41": [6.36, 5.87, 1.82], "O43": [4.65, 2.34, 5.58], "O47": [-0.01, 9.07, 8.4], "O48": [0.51, 5.05, 2.15], "O50": [10.81, 9.93, 5.11], "O51": [9.61, 3.48, 11.08], "O52": [2.6, 5.73, 3.82], "O54": [6.62, 0.1, 8.22], "O55": [0.17, 0.79, 8.41], "O56": [5.65, 5.14, 4.52], "O57": [9.71, 1.92, 6.11], "O59": [0.18, 1.88, 0.35], "O60": [10.89, 7.38, 10.39], "O61": [7.58, 3.16, 1.51], "O62": [6.21, 9.94, 5.25], "O64": [0.97, 6.69, 7.45], "O65": [4.13, 1.44, 8.15], "O68": [8.06, 2.9, 8.53], "O70": [6.79, 4.85, -0.6], "Sn73": [9.21, 6.15, 5.61], "Sn76": [11.41, 3.28, 10.25], "Sn80": [9.21, 4.33, 2.22], "Sn82": [1.76, 6.52, 9.2], "Sn85": [6.36, 3.6, 5.46], "Sn86": [8.64, 9.82, 1.59], "Sn88": [0.84, 1.35, 2.21], "Sn90": [10.87, 6.92, 1.22], "Sn94": [0.81, 9.37, 3.24], "Sn96": [0.43, 10.54, 9.69], "Sn98": [8.67, 1.03, 7.75], "Sn99": [5.9, 1.94, 2.03], "Sn103": [7.21, 8.78, 6.74], "Sn104": [8.72, 1.47, 4.36], "Ti105": [-0.02, 8.79, 6.45]}}]}